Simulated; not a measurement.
{"formula": "LaSiP3", "space_group": "Pna2_1", "property": "Bader charges", "method": {"name": "r²SCAN, with Bader's analysis of the density", "program": "our DFT code", "known_error": "In our tests on over 100 crystals, our DFT code's and VASP's mean charges of an element differed by 0.01 e in the median, and by about 0.3 e at most, in perchlorates, where our DFT code's match a calculation with all the electrons."}, "notes": ["Sites are numbered by element in the order of the structure's list, and are given only where an element's atoms differ by 0.05 e or more.", "A Bader charge is not an oxidation state: in a salt it's usually smaller, and in an alloy it also counts how the atoms share the space.", "Our own script averages the atoms' charges, and gives any maximum of the density on a bond between two like atoms of a non-metal or metalloid to those atoms."], "structure": {"cell": {"a": 5.991, "b": 25.537, "c": 5.79}, "sites": [["La", "4a", 0.0253, 0.0899, 0.001], ["La", "4a", 0.0263, 0.4004, 0.5], ["Si", "4a", 0.0519, 0.794, 0.0803], ["Si", "4a", 0.1181, 0.2905, 0.0771], ["P", "4a", 0.0188, 0.3712, 0.9983], ["P", "4a", 0.025, 0.7877, 0.4675], ["P", "4a", 0.0297, 0.1244, 0.4989], ["P", "4a", 0.096, 0.2824, 0.4649], ["P", "4a", 0.1794, 0.5025, 0.2], ["P", "4a", 0.1809, 0.5023, 0.8071]], "relaxed_in": "r²SCAN", "starting_structure": "a calculated one from the Alexandria database"}, "values": {"mean_charges_e": {"La": 1.73, "Si": 2.15, "P": -1.29}, "charges_of_unlike_sites_e": {"La1": 1.76, "La2": 1.7, "P1": -1.58, "P2": -1.7, "P3": -1.62, "P4": -1.73, "P5": -0.57, "P6": -0.57}, "mean_basin_volumes_Å3": {"La": 21.6, "Si": 8.4, "P": 26.9}}, "ground_state": {"method": "r²SCAN", "program": "our DFT code", "energy_above_hull_meV_per_atom": 0, "magnetic_order": "none"}, "notes_on_the_results": {"notes": ["The remaining notes are on the crystal's structure and ground state.", "At its size, the gap in r²SCAN is typically 20 to 40% too narrow, by our tests, and can be under half the real one."]}, "run_times": {"this_property": ["Our DFT code, r²SCAN single point with Bader charges (40 atoms, 50 k-points): 59 s on 16 vCPUs (AMD EPYC)."]}}